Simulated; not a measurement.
{"property": "adsorption energy", "adsorbate": "CF2", "adsorbate_name": "difluorocarbene", "adsorbate_formula": "CF2", "surface": "bare anatase TiO₂(101)", "series": ["Adsorption of CFx on bare anatase TiO₂(101), changing the number of F", "Adsorption of CF2 on bare oxides, changing the oxide", "Adsorption of CF2 on bare TiO₂ and SrTiO₃, changing the form and face"], "definition": "The energy of the slab with one adsorbate, less those of the relaxed clean slab and the free adsorbate, so that a negative one means binding. It has no zero-point, thermal or spin–orbit term.", "method": "Plane-wave PAW DFT, with a dipole correction and Gaussian smearing of 0.01 eV, extrapolated to none. r²SCAN+rVV10 relaxed the slabs at a cutoff of 570 eV with the Γ point. rev-vdW-DF2, RPBE-D3, HSE06-D3 and ωB97M-V are self-consistent single points on those structures, at 510 eV (570 for ωB97M-V). D3 is the dftd3 library's, with zero damping for RPBE and Becke–Johnson damping for HSE06. The free adsorbate is in a box, at Γ. The DFT code's cutoffs are the middle of a smooth edge, and its single points have its search for lower electronic states. The slab's runs have no spin, and that with the adsorbate was tested for a magnetic state.", "slab": "The slab was cut from the bulk crystal, with 4 corrugated layers, of which the lowest is held. Its back is bare and relaxed. Its cell has 96 O and 48 Ti, and one adsorbate on one side, which is 0.86 per nm².", "search": "The learned potential PET-MAD with D3 proposed poses from 80 starts and 24 further moves, and a second search proposed other sites for a product. DFT took a few steps in 12 trials, and went on to relax 4. The search was for the whole molecule, and didn't look for its reactions, whose products may lie much lower. Starts were put in contact, so a barrier may lie between the gas and a structure here.", "known_errors": "Against 25 measured energies of small molecules on bare MgO, TiO₂ and ZnO, r²SCAN+rVV10 passed our check. It missed them by 0.12 eV on average (20% of their mean), always binding too strongly, and changes between like cases by 0.08 eV (23%). The other methods' errors in the energies were 9% in rev-vdW-DF2, 17% in RPBE-D3, 24% in HSE06-D3 and 19% in ωB97M-V. None of those adsorbates had F, so this case counts as unchecked. In 76 adsorptions of molecules on silicon and, less often, its oxide and nitride, mostly weak ones, the mean differences from our values corrected to CCSD(T) were 8% (0.05 eV) for r²SCAN+rVV10, 10% for rev-vdW-DF2, 12% for ωB97M-V, 15% for RPBE-D3 and 17% for HSE06-D3. In 70 random cases, two searches that were at least as thorough as this one differed by over 0.05 eV in five (by up to 1.2 eV, or about 50%), and in a sixth only one of them found a minimum with the molecule whole. So a lower structure is missed in a few per cent or more. In 25 cases, 1.3 to 2 times the area moved the energy by 0.02 eV on average (1%), and 0.19 at most. In 27 cases on nine crystalline faces, a slab half as thick again moved it by 0.01 eV on average (1%) and 0.08 at most, but on rutile TiO₂(110) the thickness moved it by up to 0.3 eV (12%).", "adsorption_energy_eV": {"r²SCAN+rVV10": -1.61, "rev-vdW-DF2": -1.41, "RPBE-D3": -1.14, "HSE06-D3": -1.65, "ωB97M-V": -1.36}, "agreement": "The 5 functionals agree on the sign. They span 0.51 eV, or 32% of r²SCAN+rVV10's value.", "lower_product_from_another_start": {"about": "So in r²SCAN+rVV10 the whole adsorbate is at best metastable. The barrier to this wasn't calculated and may be high, and other products may lie lower.", "binding": "It is split into CF (bonded to the surface's O and Ti) and F (bonded to the surface's Ti). Within the adsorbate 1 C–F bond opened. Within the slab 1 Ti–O bond opened.", "energy_from_the_same_zero_eV": {"r²SCAN+rVV10": -2.41, "rev-vdW-DF2": -2.19, "RPBE-D3": -2.0, "HSE06-D3": -2.33, "ωB97M-V": -2.27}}, "in_r²SCAN+rVV10": {"geometry": {"about": "A bond here is a distance within 0.4 Å of the sum of two covalent radii, or 0.3 Å with H.", "binding": "Its C is bonded to 1 O and 1 Ti of the surface.", "bonds_to_the_surface": {"adsorbate C (which had bonds to 2 F) to surface Ti (which had bonds to 5 O)": {"ang": [2.09], "bond_index_ICOBI": [0.68]}, "adsorbate C (which had bonds to 2 F) to surface O (which had bonds to 2 Ti)": {"ang": [1.36], "bond_index_ICOBI": [1.01]}}, "height_of_its_lowest_C_over_the_outermost_O_ang": 1.03, "its_most_changed_bonds_free_and_adsorbed_ang": {"C–F": [[1.305, 1.352], [1.305, 1.351]]}, "angles_free_and_adsorbed_deg": {"at its bonded C": [[104.5], [107.0]]}, "largest_move_in_the_slab_but_for_H_ang": {"O": 0.26}, "shortest_distance_to_its_periodic_images_ang": 9.15}, "parts_of_the_energy_eV": {"straining_the_slab": 1.17, "straining_the_adsorbate": 0.12, "joining_the_two_in_those_shapes": -2.9}, "rVV10's_term_within_the_whole_eV": -0.17, "bader_charges_e": {"net_on_the_adsorbate's_atoms": 0.22, "at_its_closest_bonds_before_and_after": {"surface Ti (which had bonds to 5 O)": [2.29, 2.17], "adsorbate C (which had bonds to 2 F)": [1.37, 1.55], "surface O (which had bonds to 2 Ti)": [-1.04, -1.21]}}, "dipole_of_the_free_adsorbate_debye": 0.68, "shift_of_the_vacuum_level_on_adsorption_eV": 0.4, "vibrations": {"about": "Harmonic and unscaled. The slab is fixed but for atoms bonded to the adsorbate (unless 6.5 or more times as heavy as their partner), so some modes are partly the slab's. The zero-point change is with all of it fixed. The adsorbed list has only modes with over 12% of their kinetic energy on the adsorbate. Modes against the surface are rough, and those under 100 cm⁻¹ aren't listed.", "free_per_cm": [1214, 1086, 669], "adsorbed_per_cm": [1155, 1072, 958, 771, 582, 505, 390, 296, 207, 202, 126, 114], "change_of_zero_point_energy_on_adsorption_eV": 0.11}, "other_relaxed_structures": [{"binding": "Its C is bonded to 1 Ti of the surface.", "closest_bonds": ["adsorbate C (which had bonds to 2 F) to surface Ti (which had bonds to 5 O), 2.39 Å"], "energy_from_the_same_zero_eV": -0.88}], "structure": {"about": "In Å, from the slab's nearest atom, with z along the outward normal.", "cell_ang": [[11.325, 0.0, 0.0], [0.0, 10.247, 0.0], [0.0, 0.0, 30.0]], "adsorbate": ["C 0.00 -1.03 0.89", "F -1.08 -0.98 1.69", "F 1.09 -0.98 1.68"], "nearest_atoms_of_the_slab": ["O 0.00 0.00 0.00", "Ti 0.00 -1.94 -1.00", "O 1.91 -2.31 -0.86", "O -1.91 -2.31 -0.86", "Ti 0.00 0.98 -1.65", "O 3.78 -0.20 -0.17", "O -3.77 -0.20 -0.17", "O 0.00 -0.76 -2.48", "O 0.00 -3.77 -1.58", "O 1.88 1.36 -1.58"]}}, "orbital_levels_from_the_vacuum_eV": {"about": "A thin slab's edges differ from a thick crystal's, and may be those of either face. An empty level within 1.2 eV of the vacuum is left out.", "r²SCAN+rVV10": {"clean_slab_over_the_whole_zone": {"highest_filled": -7.73, "lowest_empty": -4.96}, "free_adsorbate": {"highest_filled": -7.59, "lowest_empty": -3.33}, "clean_slab_on_the_mesh": {"highest_filled": -7.85, "lowest_empty": -4.96}, "with_the_adsorbate_on_the_mesh": {"highest_filled": -6.89, "lowest_empty": -5.37, "shares_of_those_on_the_adsorbate": [0.5, 0.0]}}, "HSE06": {"clean_slab_over_the_whole_zone": {"highest_filled": -8.46, "lowest_empty": -4.55}, "free_adsorbate": {"highest_filled": -8.5, "lowest_empty": -2.8}, "clean_slab_on_the_mesh": {"highest_filled": -8.58, "lowest_empty": -4.55}, "with_the_adsorbate_on_the_mesh": {"highest_filled": -7.58, "lowest_empty": -4.99, "shares_of_those_on_the_adsorbate": [0.49, 0.0]}}}, "runs_below": "They are those on the slab with its adsorbate, and any that ran out of memory. The references' had like inputs, and are left out with their warnings. The first steps were stopped after six on purpose, which the DFT code can call a failure.", "run_times": ["search for poses with the learned potential PET-MAD-S 1.6.0 and D3 (147 atoms): 1,082 s on 16 vCPUs (AMD EPYC).", "r²SCAN+rVV10 first steps from several poses in the DFT code, 4 runs (147 atoms): 129 to 584 s each on 8 vCPUs (AMD EPYC).", "r²SCAN+rVV10 relaxation, 4 runs (147 atoms): 64 to 257 s each on 8 vCPUs (AMD EPYC).", "relaxations with a learned potential, and not DFT (147 atoms): 17 s on one shared H100.", "r²SCAN+rVV10 forces at displaced structures, for vibrations, in the DFT code (147 atoms): 1,364 s on 8 vCPUs (AMD EPYC).", "r²SCAN+rVV10 single point, 3 runs (147 atoms): 270 to 678 s each on 8 vCPUs (AMD EPYC).", "rev-vdW-DF2 and RPBE single points, 2 runs (147 atoms): 73 to 94 s each on 8 vCPUs (AMD EPYC, Intel Xeon).", "HSE06 single point, 2 runs (147 atoms): 16 to 19 s each on one H200.", "ωB97M-V single point, 2 runs (147 atoms): 32 to 34 s each on one H200."]}